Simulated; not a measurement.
{"formula": "LuNiBC", "space_group": "P4/nmm", "property": "orbital make-up of the electronic states", "method": {"name": "r²SCAN, with Löwdin's projections of the states", "program": "our DFT code", "known_error": "In our tests on 61 crystals, our DFT code and VASP agreed within 0.05 eV on a centre and 1 point on a share nine times in ten, but another choice of orbitals often changes a share by 10 to 60% of itself, and typically moves a centre by 0.1 eV, or by 0.3 for an early metal's d and 0.7 for a metal's p."}, "notes": ["Our DFT code projects the states on free atoms' orbitals, made orthogonal by Löwdin's method, and our own script averages over energy, so counts and shares are approximate.", "A shell's centre is the mean energy of the middle 80% of its filled states, over all its element's atoms, and its marks are the means around their 10% and 90% points. Its count includes its share of the bonds, so a formally empty shell has one too.", "Energies are from the Fermi level, and states are counted down to −12 eV, or −17 for Lu 5d, B 2p and C 2p. A shell may have gaps between its marks, so its centre is a mean and needn't be a level. Weight in a distant band can pull a mark far out, and the centre too.", "Densities of states are of both spins, and are converged to about 5%, except beside narrow peaks and in dips. Those at the Fermi level are averaged over about 0.1 eV, so beside a steep edge they take in its tail.", "The rest of the states lies in shells that aren't named, such as most elements' outer s, or in no orbital, as between the atoms. Most metals' empty p shells aren't projected on, so their neighbours' counts and shares take in part of that weight.", "The d shell of Lu is wide enough to take in part of the neighbours' states, so its weight in the filled states and at the Fermi level can be too high.", "r²SCAN puts Lu's filled 4f levels too high, so their centre is too shallow.", "These states are calculated without spin–orbit coupling, which would split Lu 4f."], "values": {"filled_shells": {"Lu 5d": {"electrons_per_atom": 2.0, "centre_eV": null, "lower_mark_eV": null, "upper_mark_eV": -1.1}, "Lu 4f": {"electrons_per_atom": 14.0, "centre_eV": -4.0, "lower_mark_eV": -4.2, "upper_mark_eV": -3.8}, "Ni 3d": {"electrons_per_atom": 8.8, "centre_eV": -2.45, "lower_mark_eV": -4.6, "upper_mark_eV": -1.2}, "B 2p": {"electrons_per_atom": 2.6, "centre_eV": null, "lower_mark_eV": null, "upper_mark_eV": -2.1}, "C 2p": {"electrons_per_atom": 3.3, "centre_eV": -3.13, "lower_mark_eV": -6.3, "upper_mark_eV": -1.1}}, "states_at_the_fermi_level_per_eV_per_atom": 0.16, "mean_states_per_eV_per_atom_in_ranges_from_the_fermi_level": {"−1.5 to 0 eV": 0.49, "−0.3 to 0 eV": 0.16, "0 to 0.3 eV": 0.17, "0 to 1.5 eV": 0.27}, "shares_at_the_fermi_level_percent": {"Lu 5d": 29, "Ni 3d": 25, "C 2p": 17, "B 2p": 16, "Lu 4f": 1, "the rest": 12}, "states_at_the_fermi_level_per_eV_per_atom_of_its_element": {"Lu 5d": 0.19, "Lu 4f": 0.004, "Ni 3d": 0.16, "B 2p": 0.11, "C 2p": 0.11}}, "structure": {"origin_choice": 2, "cell": {"a": 3.476, "c": 7.515}, "sites": [["Lu", "2c", 0.25, 0.25, 0.3394], ["Ni", "2a", 0.75, 0.25, 0], ["B", "2c", 0.25, 0.25, 0.8495], ["C", "2c", 0.25, 0.25, 0.6511]], "relaxed_in": "r²SCAN", "starting_structure": "a calculated one from the Materials Project"}, "ground_state": {"method": "r²SCAN", "program": "our DFT code", "energy_above_hull_meV_per_atom": 0, "magnetic_order": "none"}, "notes_on_the_results": {"notes": ["Part of Lu 5d lies far down, among the s bands, which pull its lower mark down to −10.9 eV, and can pull its centre too, which comes out at −3.91 eV, so neither is given as a value.", "Part of B 2p lies far down, among the s bands, which pull its lower mark down to −9.3 eV, and can pull its centre too, which comes out at −4.82 eV, so neither is given as a value.", "Within 1.5 eV of the Fermi level the density of states, per eV and atom and averaged over about 0.1 eV, is highest (1.57) at the lower end of that range. Within 1.5 eV of the Fermi level it is lowest (0.15) at −0.20 eV."]}, "run_times": {"this_property": ["Our DFT code, r²SCAN single point with density of states (8 atoms, 500 k-points, 3,249-point k-mesh for the density of states): 36 s on 4 vCPUs (AMD EPYC)."]}}